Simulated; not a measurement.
{"formula": "Li2ScIO6", "space_group": "R3", "property": "point defect", "of": {"defect": "Li vacancy", "site": ["Li", "3a", 0, 0, 0.4889]}, "method": {"name": "HSE06 supercell at one k-point, with the atoms held where r²SCAN left them after a search in PBEsol, and corrected for its size", "program": "VASP 6.6.1, with our DFT code for the band gap and the permittivities, and pydefect 0.10.1 for the correction", "known_error": "This sort of defect wasn't checked systematically, but donors' levels deeper than 0.1 eV were 0.3 eV from measured ones on average, and anion vacancies' 0.5 eV; it binds localised holes less deeply than our study in r²SCAN, by up to 2 eV in the widest gaps."}, "notes": ["VASP then ran HSE06 on three of the defect's structures and on the perfect cell, with the atoms held. Those are the states that were stable in r²SCAN or might become so, and the hybrid hasn't tested any other charge. The valence-band top is the perfect cell's highest level, moved by r²SCAN's step from its k-point to the true top, and the gap of 4.7 eV is HSE06's by our DFT code. These values leave out spin–orbit coupling, which hardly changes the ground state's gap.", "The remaining notes are on the crystal's structure and ground state.", "The gap in r²SCAN is typically 20 to 30% too narrow, by our tests."], "caution": "Some of these results are doubtful; see the notes after them.", "values": {"host_band_gap_eV": 4.67, "stable_charges": [1, 0, -1], "further_charges_may_be_stable": true, "transition_levels": [{"charges": "+1/0", "above_valence_band_eV": 0.44, "below_conduction_band_eV": 4.22}, {"charges": "0/-1", "above_valence_band_eV": 0.76, "below_conduction_band_eV": 3.91}]}, "structure": {"cell": {"a": 5.124, "c": 13.735}, "sites": [["Li", "3a", 0, 0, 0], ["Li", "3a", 0, 0, 0.4889], ["Sc", "3a", 0, 0, 0.2123], ["I", "3a", 0, 0, 0.706], ["O", "9b", 0.0116, 0.3794, 0.4465], ["O", "9b", 0.0502, 0.6836, 0.2892]], "relaxed_in": "r²SCAN", "starting_structure": "a calculated one from the Alexandria database"}, "ground_state": {"method": "r²SCAN", "program": "our DFT code", "energy_above_hull_meV_per_atom": 0, "magnetic_order": "none"}, "notes_on_the_results": {"notes": ["Charges from +1 to −1 were calculated, in a supercell of 80 atoms whose images lie 10.2 Å apart. There, at one mean-value k-point, away from Γ, VASP relaxed eight defect structures with PBEsol, and then, with r²SCAN, the best at each charge that the defect held. A relaxation stops, often at its first step in the second functional, once it is predicted to gain under 4 meV more in the first or 8 meV in the second, and that gain is counted. One that runs out of steps may have up to 50 meV left. The size correction (after Kumagai and Oba) uses a static permittivity of 13.2 to 19.9 by axis. Of two sites it is on the one that is lowest at a charge of −1, by 0.16 eV in PBEsol. Its other charges were started only there, and on another site its levels may differ.", "As the Fermi level rises through the gap, the defect's charge goes from +1 to 0, then −1. (+1/0) lies 0.44 eV above the valence-band top and 4.22 eV below the conduction-band bottom. (0/−1) lies 0.76 eV above the valence-band top and 3.91 eV below the conduction-band bottom.", "Counting from the valence-band top, the study from r²SCAN's energies, in the same gap, has (0/−1) at 1.20 eV. That study's energy at a charge of 0 isn't plain r²SCAN's, whose self-interaction tends to spread a carrier. The trapped hole's energy is taken from its orbital, as calculated in the same structure without that carrier.", "At a charge of −1, its 6 nearest O (at first 2.00 to 2.37 Å away) move about 0.1 Å outwards. At a charge of 0, with one unpaired electron and 74% of the atoms' spin on one O, its 6 nearest O (at first 2.00 to 2.37 Å away) move about 0.05 Å outwards. At a charge of +1, its 6 nearest O (at first 2.00 to 2.37 Å away) move by up to 0.2 Å outwards and 0.6 Å inwards, and two O have formed a bond of 1.54 Å.", "At a charge of 0, HSE06 leaves a force of 0.9 eV/Å, net of any in the perfect cell, on an atom, so that state might gain up to some tenths of an eV by relaxing. With self-interaction taken out, the study in r²SCAN traps a hole 1.20 eV from the valence-band top, at a charge of 0. Methods can differ by half an eV or more on such a carrier, even on one structure.", "No starting structure put a second hole into the first one's distortion, so a state with two may lie lower than any here, which would deepen its level or add one.", "In the study in r²SCAN, the last hole at a charge of +1 is bound hardly more deeply, if at all, than one that traps itself in the perfect crystal, which gains 0.80 eV with its self-interaction avoided. So it may belong or pass to the host, and that charge may not be stable. HSE06 often makes so wide a gap too narrow, by a few tenths of an eV or, in the widest, by over 2 eV, so levels may lie further from one edge or both than is given, and one just inside the true gap may be missed."]}, "run_times": {"this_property": ["Our DFT code, r²SCAN single point (10 atoms, 98 k-points): 10 s on 4 vCPUs (Intel Xeon).", "Our DFT code, HSE06 single point with band energies (10 atoms, 4×4×4 k-mesh, bands at 1 k-point): 15 s on 16 vCPUs (Intel Xeon).", "Our DFT code, r²SCAN single point with band energies (10 atoms, 6×6×6 k-mesh, bands at 4 k-points): 16 s on 4 vCPUs (Intel Xeon).", "Our DFT code, r²SCAN DFPT Γ-point phonons, permittivity and Born charges with their ground state (10 atoms, 98 k-points, further k-points of its own for the field's response): 22 s on 16 vCPUs (Intel Xeon).", "pydefect, finite-size charge corrections, 16 runs: 2 to 3 s each on 4 vCPUs (AMD EPYC), summing to 34 s.", "Its runs, timed or not, include those on the perfect crystal, and the semilocal search for the defect's structures."]}}